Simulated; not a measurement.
{"formula": "Ga2AsP", "space_group": "P-4m2", "property": "self-trapping of a carrier as a small polaron", "of": {"carrier": "hole"}, "method": {"name": "r²SCAN supercell at one k-point, searched from several distortions in PBEsol, with the carrier's self-interaction avoided by taking its energy from an orbital of the distorted, neutral cell and its forces from a run with a twentieth of it", "program": "VASP 6.6.1, with our DFT code for the permittivities", "known_error": "In 34 cases in oxides and halides, of which only three were free holes, it agreed with measurement on whether a carrier traps itself."}, "notes": ["A starting distortion around a single atom was calculated for Ga, As and P.", "The remaining notes are on the crystal's structure and ground state.", "The gap in r²SCAN is typically 20 to 30% too narrow, by our tests."], "caution": "Some of these results are doubtful; see the notes after them.", "values": {"trapping_energy_eV": 0.0}, "structure": {"cell": {"a": 3.929, "c": 5.559}, "sites": [["Ga", "2g", 0, 0.5, 0.2585], ["As", "1a", 0, 0, 0], ["P", "1c", 0.5, 0.5, 0.5]], "relaxed_in": "r²SCAN", "starting_structure": "an ordered model of a disordered alloy, made by putting other elements into a structure from the Materials Project or the Crystallography Open Database and relaxing it with the learned potential PET-OMat"}, "ground_state": {"method": "r²SCAN", "program": "our DFT code", "energy_above_hull_meV_per_atom": 8, "magnetic_order": "none"}, "notes_on_the_results": {"notes": ["The supercell has 48 atoms, and its images lie 10.4 Å apart. In that cell, at one mean-value k-point, away from Γ, VASP relaxed four starting distortions with PBEsol, in which none bound the hole, and then the likeliest of them with r²SCAN. In r²SCAN, at that k-point, the undistorted cell's highest filled orbital is 47% on As, 31% on Ga and 22% on P, counting only what lies within spheres about the atoms.", "No self-trapped hole was found. From the likeliest starting structure it spread too far to count as localised in both functionals, even when the forces that it exerts on the atoms were artificially increased. So the trapping energy is given as 0. A large polaron, wider than the cell, isn't ruled out.", "Another form of this crystal is 4 meV per atom lower, so this one may be unstable to a distortion that this supercell can't hold."]}, "run_times": {"this_property": ["Our DFT code, r²SCAN single point (4 atoms, 96 k-points): 5 s on 4 vCPUs (AMD EPYC).", "Our DFT code, r²SCAN DFPT Γ-point phonons, permittivity and Born charges with their ground state (4 atoms, 245 k-points, 1,183-point k-mesh for the density and further k-points of its own for the field's response): 41 s on 4 vCPUs (AMD EPYC)."]}}